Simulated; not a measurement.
{"formula": "C21H28Cl6O3", "space_group": "P1", "property": "electric field gradients and quadrupole couplings", "method": {"name": "r²SCAN+rVV10", "program": "dft", "known_error": "In our tests on 74 crystals, 83 quadrupole couplings of various elements lay typically 10% from the measured ones, and within 25% four times in five, though small ones can be far off."}, "notes": ["The gradients are for atoms at rest. Vzz is the tensor's principal value of largest size. A coupling is the size of eQVzz/h, for the isotope's tabulated quadrupole moment Q (Stone, IAEA, INDC(NDS)-0833, 2021). A site's number counts its element's sites in the structure's order.", "Our tests had no ²H. Where water or a CH₃, NH₃ or NH₄ group turns, a measured coupling is an average, and can be far smaller.", "The remaining notes are on the crystal's structure and ground state.", "In a crystal of molecules, the gap in r²SCAN+rVV10 was typically 35 to 45% narrower than by G₀W₀ in our tests."], "caution": "Some of these results are doubtful; see the notes after them.", "structure": {"cell": {"a": 6.197, "b": 9.194, "c": 11, "alpha": 104.93, "beta": 94.43, "gamma": 107.86}, "sites": [["C", "1a", 0, 0, 0], ["C", "1a", 0.0016, 0.9628, 0.2088], ["C", "1a", 0.0363, 0.1347, 0.6973], ["C", "1a", 0.0351, 0.5388, 0.8381], ["C", "1a", 0.0608, 0.6385, 0.3743], ["C", "1a", 0.1145, 0.0865, 0.8103], ["C", "1a", 0.1242, 0.2873, 0.5456], ["C", "1a", 0.171, 0.2873, 0.1477], ["C", "1a", 0.1942, 0.2416, 0.6482], ["C", "1a", 0.2145, 0.1313, 0.0875], ["C", "1a", 0.2477, 0.0526, 0.1919], ["C", "1a", 0.3383, 0.2079, 0.8943], ["C", "1a", 0.4081, 0.1593, 0.01], ["C", "1a", 0.4976, 0.4731, 0.558], ["C", "1a", 0.6232, 0.9568, 0.6846], ["C", "1a", 0.7151, 0.9078, 0.7948], ["C", "1a", 0.7352, 0.1222, 0.5371], ["C", "1a", 0.8046, 0.0738, 0.6398], ["C", "1a", 0.8379, 0.956, 0.0929], ["C", "1a", 0.8911, 0.2277, 0.4889], ["C", "1a", 0.916, 0.0441, 0.8856], ["H", "1a", 0.0237, 0.4151, 0.797], ["H", "1a", 0.0454, 0.2731, 0.2119], ["H", "1a", 0.0622, 0.5471, 0.4201], ["H", "1a", 0.0543, 0.896, 0.9615], ["H", "1a", 0.1086, 0.335, 0.0766], ["H", "1a", 0.1497, 0.9742, 0.773], ["H", "1a", 0.3311, 0.3788, 0.2031], ["H", "1a", 0.321, 0.3264, 0.9253], ["H", "1a", 0.3141, 0.2355, 0.3481], ["H", "1a", 0.3379, 0.9683, 0.1592], ["H", "1a", 0.3739, 0.2898, 0.6914], ["H", "1a", 0.4455, 0.0478, 0.9767], ["H", "1a", 0.4775, 0.2205, 0.8385], ["H", "1a", 0.4977, 0.5449, 0.6541], ["H", "1a", 0.4915, 0.0097, 0.7118], ["H", "1a", 0.5668, 0.2501, 0.0686], ["H", "1a", 0.5338, 0.8508, 0.6032], ["H", "1a", 0.5802, 0.5505, 0.5027], ["H", "1a", 0.5898, 0.3904, 0.5639], ["H", "1a", 0.5552, 0.0755, 0.4927], ["H", "1a", 0.5758, 0.8643, 0.8456], ["H", "1a", 0.6671, 0.2291, 0.3562], ["H", "1a", 0.7058, 0.8385, 0.0524], ["H", "1a", 0.7503, 0.0434, 0.1194], ["H", "1a", 0.7762, 0.8078, 0.7577], ["H", "1a", 0.8618, 0.149, 0.9188], ["H", "1a", 0.9642, 0.0245, 0.2992], ["H", "1a", 0.9878, 0.8432, 0.2127], ["O", "1a", 0.2672, 0.3895, 0.4913], ["O", "1a", 0.3886, 0.1605, 0.3094], ["O", "1a", 0.8345, 0.279, 0.3905], ["Cl", "1a", 0.0104, 0.7996, 0.4835], ["Cl", "1a", 0.0838, 0.6352, 0.7174], ["Cl", "1a", 0.2669, 0.6302, 0.9681], ["Cl", "1a", 0.3327, 0.7069, 0.3276], ["Cl", "1a", 0.774, 0.5416, 0.8913], ["Cl", "1a", 0.836, 0.5478, 0.2406]], "relaxed_in": "r²SCAN+rVV10", "starting_structure": "a measured one from the Crystallography Open Database"}, "values": {"sites": {"C1": {"Vzz_1e21_V_per_m2": 0.24, "asymmetry": 0.26}, "C2": {"Vzz_1e21_V_per_m2": 0.77, "asymmetry": 0.98}, "C3": {"Vzz_1e21_V_per_m2": 2.04, "asymmetry": 0.3}, "C4": {"Vzz_1e21_V_per_m2": -4.19, "asymmetry": 0.02}, "C5": {"Vzz_1e21_V_per_m2": -4.35, "asymmetry": 0.02}, "C6": {"Vzz_1e21_V_per_m2": 0.44, "asymmetry": 0.55}, "C7": {"Vzz_1e21_V_per_m2": -3.1, "asymmetry": 0.79}, "C8": {"Vzz_1e21_V_per_m2": 0.52, "asymmetry": 0.4}, "C9": {"Vzz_1e21_V_per_m2": 1.88, "asymmetry": 0.18}, "C10": {"Vzz_1e21_V_per_m2": -0.25, "asymmetry": 0.92}, "C11": {"Vzz_1e21_V_per_m2": 4.05, "asymmetry": 0.16}, "C12": {"Vzz_1e21_V_per_m2": 0.38, "asymmetry": 0.74}, "C13": {"Vzz_1e21_V_per_m2": -0.33, "asymmetry": 0.68}, "C14": {"Vzz_1e21_V_per_m2": 4.64, "asymmetry": 0.07}, "C15": {"Vzz_1e21_V_per_m2": 0.56, "asymmetry": 0.59}, "C16": {"Vzz_1e21_V_per_m2": -0.51, "asymmetry": 0.58}, "C17": {"Vzz_1e21_V_per_m2": 1.81, "asymmetry": 0.23}, "C18": {"Vzz_1e21_V_per_m2": 2.47, "asymmetry": 0.25}, "C19": {"Vzz_1e21_V_per_m2": 0.54, "asymmetry": 0.97}, "C20": {"Vzz_1e21_V_per_m2": -3.05, "asymmetry": 0.22}, "C21": {"Vzz_1e21_V_per_m2": 0.26, "asymmetry": 0.28}, "H1": {"Vzz_1e21_V_per_m2": 2.54, "asymmetry": 0.01, "isotope": "2H", "quadrupole_coupling_size_MHz": 0.176, "highest_NQR_line_MHz": 0.132}, "H2": {"Vzz_1e21_V_per_m2": 2.71, "asymmetry": 0.03, "isotope": "2H", "quadrupole_coupling_size_MHz": 0.187, "highest_NQR_line_MHz": 0.142}, "H3": {"Vzz_1e21_V_per_m2": 2.53, "asymmetry": 0.01, "isotope": "2H", "quadrupole_coupling_size_MHz": 0.175, "highest_NQR_line_MHz": 0.132}, "H4": {"Vzz_1e21_V_per_m2": 2.58, "asymmetry": 0.02, "isotope": "2H", "quadrupole_coupling_size_MHz": 0.178, "highest_NQR_line_MHz": 0.135}, "H5": {"Vzz_1e21_V_per_m2": 2.86, "asymmetry": 0.02, "isotope": "2H", "quadrupole_coupling_size_MHz": 0.197, "highest_NQR_line_MHz": 0.149}, "H6": {"Vzz_1e21_V_per_m2": 2.59, "asymmetry": 0.01, "isotope": "2H", "quadrupole_coupling_size_MHz": 0.179, "highest_NQR_line_MHz": 0.135}, "H7": {"Vzz_1e21_V_per_m2": 2.79, "asymmetry": 0.01, "isotope": "2H", "quadrupole_coupling_size_MHz": 0.193, "highest_NQR_line_MHz": 0.145}, "H8": {"Vzz_1e21_V_per_m2": 2.72, "asymmetry": 0.02, "isotope": "2H", "quadrupole_coupling_size_MHz": 0.188, "highest_NQR_line_MHz": 0.142}, "H9": {"Vzz_1e21_V_per_m2": 3.79, "asymmetry": 0.15, "isotope": "2H", "quadrupole_coupling_size_MHz": 0.262, "highest_NQR_line_MHz": 0.206}, "H10": {"Vzz_1e21_V_per_m2": 2.66, "asymmetry": 0.07, "isotope": "2H", "quadrupole_coupling_size_MHz": 0.184, "highest_NQR_line_MHz": 0.141}, "H11": {"Vzz_1e21_V_per_m2": 2.91, "asymmetry": 0.1, "isotope": "2H", "quadrupole_coupling_size_MHz": 0.201, "highest_NQR_line_MHz": 0.156}, "H12": {"Vzz_1e21_V_per_m2": 2.7, "asymmetry": 0.02, "isotope": "2H", "quadrupole_coupling_size_MHz": 0.186, "highest_NQR_line_MHz": 0.141}, "H13": {"Vzz_1e21_V_per_m2": 2.77, "asymmetry": 0.02, "isotope": "2H", "quadrupole_coupling_size_MHz": 0.192, "highest_NQR_line_MHz": 0.145}, "H14": {"Vzz_1e21_V_per_m2": 2.69, "asymmetry": 0.08, "isotope": "2H", "quadrupole_coupling_size_MHz": 0.186, "highest_NQR_line_MHz": 0.143}, "H15": {"Vzz_1e21_V_per_m2": 2.75, "asymmetry": 0.03, "isotope": "2H", "quadrupole_coupling_size_MHz": 0.19, "highest_NQR_line_MHz": 0.144}, "H16": {"Vzz_1e21_V_per_m2": 2.73, "asymmetry": 0.01, "isotope": "2H", "quadrupole_coupling_size_MHz": 0.188, "highest_NQR_line_MHz": 0.142}, "H17": {"Vzz_1e21_V_per_m2": 2.73, "asymmetry": 0.03, "isotope": "2H", "quadrupole_coupling_size_MHz": 0.188, "highest_NQR_line_MHz": 0.143}, "H18": {"Vzz_1e21_V_per_m2": 2.75, "asymmetry": 0.09, "isotope": "2H", "quadrupole_coupling_size_MHz": 0.19, "highest_NQR_line_MHz": 0.147}, "H19": {"Vzz_1e21_V_per_m2": 2.67, "asymmetry": 0.08, "isotope": "2H", "quadrupole_coupling_size_MHz": 0.185, "highest_NQR_line_MHz": 0.142}, "H20": {"Vzz_1e21_V_per_m2": 2.8, "asymmetry": 0.08, "isotope": "2H", "quadrupole_coupling_size_MHz": 0.193, "highest_NQR_line_MHz": 0.149}, "H21": {"Vzz_1e21_V_per_m2": 2.75, "asymmetry": 0.02, "isotope": "2H", "quadrupole_coupling_size_MHz": 0.19, "highest_NQR_line_MHz": 0.144}, "H22": {"Vzz_1e21_V_per_m2": 2.82, "asymmetry": 0.13, "isotope": "2H", "quadrupole_coupling_size_MHz": 0.195, "highest_NQR_line_MHz": 0.153}, "H23": {"Vzz_1e21_V_per_m2": 2.84, "asymmetry": 0.01, "isotope": "2H", "quadrupole_coupling_size_MHz": 0.196, "highest_NQR_line_MHz": 0.148}, "H24": {"Vzz_1e21_V_per_m2": 2.76, "asymmetry": 0.01, "isotope": "2H", "quadrupole_coupling_size_MHz": 0.191, "highest_NQR_line_MHz": 0.143}, "H25": {"Vzz_1e21_V_per_m2": 2.71, "asymmetry": 0.03, "isotope": "2H", "quadrupole_coupling_size_MHz": 0.187, "highest_NQR_line_MHz": 0.142}, "H26": {"Vzz_1e21_V_per_m2": 2.64, "asymmetry": 0.01, "isotope": "2H", "quadrupole_coupling_size_MHz": 0.182, "highest_NQR_line_MHz": 0.137}, "H27": {"Vzz_1e21_V_per_m2": 2.78, "asymmetry": 0.03, "isotope": "2H", "quadrupole_coupling_size_MHz": 0.192, "highest_NQR_line_MHz": 0.146}, "H28": {"Vzz_1e21_V_per_m2": 2.81, "asymmetry": 0.02, "isotope": "2H", "quadrupole_coupling_size_MHz": 0.194, "highest_NQR_line_MHz": 0.147}, "O1": {"Vzz_1e21_V_per_m2": 17.2, "asymmetry": 0.75, "isotope": "17O", "quadrupole_coupling_size_MHz": 10.6, "highest_NQR_line_MHz": 2.93}, "O2": {"Vzz_1e21_V_per_m2": -16.8, "asymmetry": 0.84, "isotope": "17O", "quadrupole_coupling_size_MHz": 10.4, "highest_NQR_line_MHz": 2.82}, "O3": {"Vzz_1e21_V_per_m2": 14.9, "asymmetry": 0.58, "isotope": "17O", "quadrupole_coupling_size_MHz": 9.23, "highest_NQR_line_MHz": 2.62}, "Cl1": {"Vzz_1e21_V_per_m2": 38.3, "asymmetry": 0.01, "Vzz_axis": "towards a neighbouring C", "isotope": "35Cl", "quadrupole_coupling_size_MHz": 75.6, "highest_NQR_line_MHz": 37.8}, "Cl2": {"Vzz_1e21_V_per_m2": 38.3, "asymmetry": 0.03, "Vzz_axis": "towards a neighbouring C", "isotope": "35Cl", "quadrupole_coupling_size_MHz": 75.6, "highest_NQR_line_MHz": 37.8}, "Cl3": {"Vzz_1e21_V_per_m2": 38.1, "asymmetry": 0.01, "Vzz_axis": "towards a neighbouring C", "isotope": "35Cl", "quadrupole_coupling_size_MHz": 75.4, "highest_NQR_line_MHz": 37.7}, "Cl4": {"Vzz_1e21_V_per_m2": 38.3, "asymmetry": 0.03, "Vzz_axis": "towards a neighbouring C", "isotope": "35Cl", "quadrupole_coupling_size_MHz": 75.7, "highest_NQR_line_MHz": 37.8}, "Cl5": {"Vzz_1e21_V_per_m2": 38.5, "asymmetry": 0.03, "Vzz_axis": "towards a neighbouring C", "isotope": "35Cl", "quadrupole_coupling_size_MHz": 76.0, "highest_NQR_line_MHz": 38.0}, "Cl6": {"Vzz_1e21_V_per_m2": 38.3, "asymmetry": 0.03, "Vzz_axis": "towards a neighbouring C", "isotope": "35Cl", "quadrupole_coupling_size_MHz": 75.8, "highest_NQR_line_MHz": 37.9}}}, "ground_state": {"method": "r²SCAN+rVV10", "program": "dft", "energy_above_hull_meV_per_atom": 166, "magnetic_order": "none"}, "notes_on_the_results": {"notes": ["By Löwdin's projections, Cl4's p orbital along the axis of Vzz holds 1.24 electrons, and the two across it 1.94 each on average; Cl5's p orbital along the axis of Vzz holds 1.23 electrons, and the two across it 1.94 each on average; Cl6's p orbital along the axis of Vzz holds 1.24 electrons, and the two across it 1.94 each on average. These counts move charge from anions to cations, so they compare only between sites with like neighbours, and to about 0.03 electron. In our tests such counts followed large changes of a gradient, but not always those of about 10%.", "Where the asymmetry is near 1, Vzz's sign and axis say little."]}, "run_times": {"this_property": ["r²SCAN+rVV10 single point with electric field gradients (58 atoms, 72 k-points): 31 s on 16 vCPUs (AMD EPYC).", "r²SCAN+rVV10 single point (58 atoms, 72 k-points): 45 s on 16 vCPUs (AMD EPYC).", "Together these used 20 vCPU-minutes."]}}